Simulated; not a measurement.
{"formula": "KThO(AsO4)", "space_group": "C2/c", "property": "refractive index and optical absorption", "method": {"name": "r²SCAN by independent particles, moved to HSE06's gap, without excitons, local fields, phonons or spin–orbit coupling", "program": "dft", "known_error": "In our tests on 54 crystals with direct gaps over 1.2 eV, it missed the refractive index measured below the gap by 3% on average, while Abbe numbers were about a quarter too high, and absorption near the edge was often only half the measured."}, "notes": ["The remaining notes are on the crystal's structure and ground state.", "The gap in r²SCAN is typically 20 to 30% too narrow, by our tests.", "With spin–orbit coupling a gap in r²SCAN is usually too narrow, so it needn't be nearer the real one than the gap without."], "caution": "Some of these results are doubtful; see the notes after them.", "values": {"refractive_index_at_long_wavelengths": 1.71, "electronic_permittivity": 2.93, "refractive_index_at_589_nm": 1.73, "refractive_index_at_589_nm_by_polarisation": {"nearly perpendicular to the bc plane": 1.7, "along b": 1.72, "at 5° from c": 1.77}, "birefringence_at_long_wavelengths": 0.074, "birefringence_at_589_nm": 0.078, "abbe_number": 50, "onset_of_direct_absorption_at_1_per_μm_eV": 6.4, "onset_above_band_gap_eV": 1.84, "onset_of_direct_absorption_at_10_per_μm_eV": 6.93, "direct_absorption_at_589_nm_per_μm": 0, "efficiency_of_an_ideal_solar_cell_0.5_μm_thick_by_direct_absorption_percent": 0.0}, "structure": {"cell": {"a": 7.528, "b": 9.937, "c": 8.167, "beta": 114.1}, "sites": [["K", "4e", 0, 0.3341, 0.25], ["Th", "4a", 0, 0, 0], ["As", "4e", 0, 0.6813, 0.25], ["O", "4e", 0, 0.075, 0.25], ["O", "8f", 0.0919, 0.2196, 0.6339], ["O", "8f", 0.173, 0.4206, 0.8949]], "relaxed_in": "r²SCAN", "starting_structure": "a calculated one from the Alexandria database"}, "ground_state": {"method": "r²SCAN", "program": "dft", "energy_above_hull_meV_per_atom": 88, "magnetic_order": "none"}, "notes_on_the_results": {"notes": ["Every transition is moved up by 1.02 eV, which makes the least direct gap 4.56 eV, as in HSE06. That is also its band gap.", "The transition across r²SCAN's least direct gap, at Γ, is forbidden or nearly so: its Kane energy 2|p|²/m is under 0.01 eV. The first transition at that point whose mean Kane energy is 1 eV or more lies 2.09 eV higher.", "Direct absorption that is under 1 per μm, but can still matter in a thick piece, begins at the least direct gap of 4.56 eV.", "Some polarisation reaches 1 per μm at 6.20 eV, and at 6.50 eV all of them do, a spread of 0.30 eV. The first polarisation lies at 8° from c and the last at 5° from a, 79° apart.", "Up to 12 eV, the mean ε₂, smoothed by 0.1 eV, has a peak of 4.9 at 8.4 eV.", "Spin–orbit coupling, which is left out, narrows the least direct gap by 0.13 eV, and may move the onsets by as much.", "The onsets share the error of HSE06's gap. In our tests on crystals other than halides to which it gave 4 to 6 eV, HSE06 missed 14 measured band gaps by 0.4 eV on average, nearly always too narrow, and 28 edges of absorption by as much, either way."]}, "run_times": {"this_property": ["HSE06 single point with band energies (16 atoms, 3×3×3 k-mesh, bands at 2 k-points): 26 s on 16 vCPUs (Intel Xeon).", "r²SCAN single point with independent-particle optics (16 atoms, 63 k-points, 146 bands, k·p interpolation between the k-points): 83 s on 4 vCPUs (Intel Xeon).", "r²SCAN single point with independent-particle optics (16 atoms, 63 k-points, 1 k-point for the optics, 55 empty bands): 29 s on 4 vCPUs (Intel Xeon).", "Together these used 14 vCPU-minutes."]}}